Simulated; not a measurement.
{"formula": "CsBC4N4", "space_group": "I4_1/a", "property": "band gap", "method": {"name": "HSE06, without phonons or spin–orbit coupling, but for the values that name the coupling", "program": "dft"}, "notes": ["HSE06's band edges were sought on its k-mesh, at points where the ground state's bands lie at or near their edges, and where its own levels pointed to a narrower gap. So a place that symmetry doesn't fix is usually taken from those bands, and is only rough.", "Coordinates of k are in the reciprocal axes of the conventional cell."], "values": {"band_gap_eV": 7.92, "gap_type": "indirect", "valence_top_at": "zone-boundary point k = (0, 0, 1)", "conduction_bottom_at": "near k = (0.5, 0, 0)", "least_direct_gap_eV": 7.95, "least_direct_gap_at": "near k = (0.5, 0, 0)", "band_gap_with_spin_orbit_eV": 7.92}, "structure": {"origin_choice": 2, "cell": {"a": 7.343, "c": 15.198}, "sites": [["Cs", "4a", 0, 0.25, 0.125], ["B", "4b", 0, 0.25, 0.625], ["C", "16f", 0.1082, 0.109, 0.6843], ["N", "16f", 0.1887, 0.0052, 0.726]], "relaxed_in": "r²SCAN", "starting_structure": "a measured one from the Crystallography Open Database"}, "ground_state": {"method": "r²SCAN", "program": "dft", "energy_above_hull_meV_per_atom": 385, "band_gap_eV": 6.76, "magnetic_order": "none"}, "notes_on_the_results": {"notes": ["Spin–orbit coupling doesn't change the gap in r²SCAN on this structure, and so is taken not to change HSE06's."], "on_the_method": {"known_error": "In our tests on 19 crystals other than halides to which it gave over 6 eV, HSE06 missed the measured gap, mostly an edge of absorption, by 0.65 eV on average, and was usually too narrow."}}, "run_times": {"this_property": ["HSE06 single point with band energies (20 atoms, 16 k-points, bands at 3 k-points): 12 s on 16 vCPUs (AMD EPYC).", "r²SCAN+SOC single point with band energies (20 atoms, 3×3×3 k-mesh, with a search for the band edges over many further k-points): 11 s on 16 vCPUs (AMD EPYC).", "Together these used 6.1 vCPU-minutes.", "Of these, the runs added for a study of the band edges with spin–orbit coupling (methods run: r²SCAN+SOC) used 2.9 vCPU-minutes.", "A calculation may also rest on runs that weren't added for it."]}}